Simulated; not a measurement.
{"formula": "WMoSe2S2", "space_group": "P-6m2", "property": "Bader charges", "method": {"name": "r²SCAN+rVV10, with Bader's analysis of the density", "program": "our DFT code", "known_error": "In our tests on over 100 crystals, our DFT code's and VASP's mean charges of an element differed by 0.01 e in the median, and by about 0.3 e at most, in perchlorates, where our DFT code's match a calculation with all the electrons."}, "notes": ["A Bader charge is not an oxidation state: in a salt it's usually smaller, and in an alloy it also counts how the atoms share the space.", "Our own script averages the atoms' charges, and gives any maximum of the density on a bond between two like atoms of a non-metal or metalloid to those atoms.", "The values leave out spin–orbit coupling.", "The remaining notes are on the crystal's structure and ground state.", "With spin–orbit coupling a gap in r²SCAN+rVV10 is usually too narrow, so it needn't be nearer the real one than the gap without."], "caution": "The crystal's structure or ground state is in some doubt; see the notes after the results.", "structure": {"cell": {"a": 3.236, "c": 12.781}, "sites": [["W", "1a", 0, 0, 0], ["Mo", "1d", "1/3", "2/3", 0.5], ["Se", "2h", "1/3", "2/3", 0.1321], ["S", "2g", 0, 0, 0.3798]], "relaxed_in": "r²SCAN+rVV10", "starting_structure": "a calculated one from the Alexandria database"}, "values": {"mean_charges_e": {"W": 1.15, "Mo": 1.33, "Se": -0.56, "S": -0.68}, "mean_basin_volumes_Å3": {"W": 13.9, "Mo": 12.7, "Se": 23.1, "S": 21.6}}, "ground_state": {"method": "r²SCAN+rVV10", "program": "our DFT code", "energy_above_hull_meV_per_atom": 44, "magnetic_order": "none"}, "notes_on_the_results": {"notes": ["The remaining notes are on the crystal's structure and ground state.", "Another structure of this formula, one from the Materials Project in space group P3m1, lies 13 meV per atom below the crystal.", "At its size, the gap in r²SCAN+rVV10 is typically 20 to 40% too narrow, by our tests, and can be under half the real one."]}, "run_times": {"this_property": ["Our DFT code, r²SCAN+rVV10 single point with Bader charges (6 atoms, 432 k-points): 23 s on 4 vCPUs (AMD EPYC)."]}}